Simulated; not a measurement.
{"step": "Ni(C2H5)Cl* → Ni(C2H4)Cl* + H*", "face": "Ni₂Al₃(10-11)", "about": "Part of a network of reactions for the thermal atomic layer deposition of Ni2Al3 on itself. The slab was cut from the crystal at rev-vdW-DF2's lattice (a = 4.023, c = 4.895 Å), and is 8.5 Å thick, with its lowest 56% of atoms held and Al outermost. In rev-vdW-DF2 it had the lowest surface energy of 27 endings of 9 low-index faces that aren't polar, each in its smallest cell, at chemical potentials midway between those of the film's equilibria with its two neighbouring solids. In rev-vdW-DF2's tests of this slab with Cl, CO and an adatom, a finer k-mesh than the energies' moved an energy of adsorption by up to 0.01 eV (0.9%), a wider cell (where the site was the same) by 0.01 eV (0.9%), and more held layers by 0.04 eV (2.9%), where the percentages are of those energies' mean size.", "method": "Plane-wave PAW DFT in our DFT code. rev-vdW-DF2 made the structures and vibrations, from starts that learned potentials proposed, and r²SCAN+rVV10, optB88-vdW and RPBE are single points on those structures. optB88-vdW is close kin to rev-vdW-DF2, so their agreement shows little, and RPBE has no dispersion, so it binds large fragments too weakly. A star marks what is adsorbed. Each fragment is alone in its cell on a clean face, where a film that grows is crowded and rough. Energies are electronic, with no zero-point energy unless they say so. The slab is Al60Ni30, with its lowest 50 atoms held, in a cell of 1.21 nm² by 25 Å, with a dipole correction. Its k-mesh is 2×2 shifted for structures and 3×3 for energies, which are extrapolated from a Gaussian smearing of 0.2 eV. Each energy had a search for lower electronic states. rev-vdW-DF2's also tested for a magnet, and the other methods have spin only where it found one. Wavenumbers are with the slab held still, so by the reduced mass the stretch of a bond to one of its atoms is too low, by up to about half where that atom is much the lighter. Reactants and products are each at their lowest found, and apart, from runs that aren't among those timed here. Atoms count as bonded within 1.22 times the sum of their covalent radii plus 0.1 Å, and hollows of different stacking aren't told apart.", "search": "The learned potential PET-MAD began 18 scans and 40 guesses with the bonds half made, and refined the lowest, which it also tried at 24 other places. Another learned potential climbed from 32 copies of the lowest tops. DFT tried 4 of the lowest paths, and a lower one may exist. Moves between sites and conformers are taken to be faster than the step. One calculator jumped between all these structures, which is the likely cause of any warning on its trajectory's energy.", "known_errors": ["Against 15 barriers of small molecules on Ru, Rh, Ir and NiAl, derived from measurements (three are those of functionals that match molecular beams, one of them RPBE), the mean absolute error was 0.41 eV (46% of the mean size) in rev-vdW-DF2, 0.50 (55%) in r²SCAN+rVV10, 0.35 (39%) in optB88-vdW and 0.16 (18%) in RPBE. On average rev-vdW-DF2 put the 7 from the gas 0.56 eV (77%) too low, the 5 splittings on the surface 0.29 eV (31%) too low and the 3 recombinations 0.28 eV (22%) too high. In rev-vdW-DF2, 29 differences between them of over 0.2 eV (0.87 on average) were 58% off, and 86% had the right sign. So rev-vdW-DF2 missed our pass mark (0.2 eV and 25%, with differences under 50% off and 85% right in sign). RPBE met it. Trends between faces are barely tested. No measured case had a halogen, a precursor or a large ligand, or was on Mo or a silicide.", "In all 26 whole reactions that were checked against tabulated enthalpies (of metal halides, carbonyls and RuO₄), all four methods put the way from the gaseous precursor to the film too far uphill, by a mean 1.6 to 1.9 eV a molecule (47% to 57% of the mean size). Their spread doesn't show this error, and how it's shared among the steps is unknown.", "A random 162 steps were searched again on PET-MAD alone, about three times as hard and from another seed. In rev-vdW-DF2 its top was over 0.1 eV lower (about 14% of a typical barrier) in 24, and that much higher in 11. Only 10 of the lower ones were converged saddles that lead to the products, and those were at most 0.5 eV lower.", "As a test of the program alone, VASP made r²SCAN+rVV10 single points on the same structures for 1099 steps of smaller fragments without spin. Its barriers differed from our DFT code's by a mean 0.004 eV (0.6% of their mean size), and by at most 0.03."], "outcome": "The top is a saddle that was converged on DFT's forces, with a negative curvature along its mode. DFT relaxations from its two sides gave the structures before and after it. Those could stop at 0.05 eV/Å, so either may be a shelf and no true minimum.", "top_above_the_reactants_eV": {"rev-vdW-DF2": 0.32, "r²SCAN+rVV10": 0.27, "optB88-vdW": 0.38, "RPBE": 0.4, "range": "0.13 eV, 38% of their mean size (0.11 eV without RPBE)"}, "reaction_energy_eV": {"rev-vdW-DF2": -0.12, "r²SCAN+rVV10": -0.09, "optB88-vdW": -0.17, "RPBE": -0.06, "range": "0.11 eV, 100% of their mean size (0.08 eV without RPBE)", "signs": "agree"}, "rates": {"about": "By transition-state theory, at kT/h over the highest in free energy of the top and the two sides, with no tunnelling, diffusion or count of equivalent paths. Where two fragments meet, a constant is per site, and is to be multiplied by both coverages. The adsorbate's atoms vibrate harmonically on a rigid slab, with imaginary modes and those under 50 cm⁻¹ raised to that, which understates the entropy of what is loosely bound.", "°C": [200, 300, 400], "forward": {"rev-vdW-DF2_zero_point_change_to_the_top_eV": -0.07, "rev-vdW-DF2_prefactor_over_the_top_at_300_°C_per_s": "4.3e+12", "log10_rate_constant_per_s": {"rev-vdW-DF2": [10.0, 10.5, 10.8], "r²SCAN+rVV10": [10.6, 11.0, 11.2], "optB88-vdW": [9.3, 9.9, 10.4], "RPBE": [9.1, 9.7, 10.2], "range": [1.5, 1.3, 1.0], "range_without_RPBE": [1.3, 1.1, 0.8]}}, "backward": {"rev-vdW-DF2_zero_point_change_to_the_top_eV": 0.08, "rev-vdW-DF2_prefactor_over_the_top_at_300_°C_per_s": "1.4e+13", "log10_rate_constant_per_s": {"rev-vdW-DF2": [7.6, 8.6, 9.2], "r²SCAN+rVV10": [8.5, 9.3, 9.9], "optB88-vdW": [6.4, 7.6, 8.4], "RPBE": [7.3, 8.3, 9.0], "range": [2.1, 1.7, 1.5], "range_without_RPBE": [2.1, 1.7, 1.5]}}}, "in_rev-vdW-DF2": {"apart": {"Ni(C2H5)Cl*": "Ni to 4 Al; C to 1 Al; Cl to 1 Al", "Ni(C2H4)Cl*": "Ni to 4 Al; C to 1 Al (×2); Cl to 1 Al", "H*": "H to 1 Al"}, "along_the_path": {"before": {"eV_against_the_top_on_the_structures_mesh": -0.23, "parting_C5–H7_Å": 1.17, "bonded": "Ni to 4 Al; C to 1 Al; Cl to 1 Al"}, "top": {"eV_against_the_top_on_the_structures_mesh": 0.0, "parting_C5–H7_Å": 1.54, "bonded": "Ni to 4 Al; Cl to 1 Al"}, "after": {"eV_against_the_top_on_the_structures_mesh": -0.41, "parting_C5–H7_Å": 2.49, "bonded": "Ni to 4 Al; H to 1 Al; Cl to 1 Al"}}, "at_the_top": {"bonds_to_the_slab_Å": {"Ni1–Al(s)": [2.34, 2.4, 2.4, 2.43], "Cl9–Al(s)": [2.27]}, "own_bonds_Å": {"Ni1–C2": 2.0, "C2–H3": 1.09, "C2–H4": 1.09, "Ni1–C5": 2.05, "C2–C5": 1.45, "C5–H6": 1.09, "Ni1–H7": 1.55, "C5–H8": 1.09, "Ni1–Cl9": 2.63}, "bader_charge_e": -2.53, "bader_charges_e": {"Ni1": -1.47, "C2": -0.17, "H3": 0.0, "H4": 0.03, "C5": -0.1, "H6": 0.05, "H7": -0.12, "H8": 0.03, "Cl9": -0.78}, "work_function_eV": {"clean": 3.87, "with_it": 4.01}, "largest_move_of_a_slab_atom_Å": 0.21, "wavenumbers_cm-1": "847i 46 64 72 121 159 160 186 197 249 423 524 541 731 817 886 1026 1084 1142 1206 1407 1440 1798 3005 3017 3077 3102", "structure_Å": "Ni1 0.00 0.00 1.50; C2 -0.59 1.22 2.98; H3 -0.57 2.29 2.76; H4 -1.53 0.86 3.42; C5 0.63 0.56 3.37; H6 0.57 -0.23 4.12; H7 1.28 -0.36 2.31; H8 1.54 1.18 3.46; Cl9 -1.32 -2.11 2.35; Al(s) 1.61 -1.08 0.09; Al(s) -1.71 0.92 0.09; Al(s) 0.90 1.53 -0.02; Al(s) -1.04 -1.73 0.13"}}, "run_times": ["a search for a fragment's poses with the learned potential PET-MAD (99 atoms): 755 s on 16 vCPUs (Intel Xeon).", "a search for a step's saddles with the learned potential PET-MAD (99 atoms): 1,732 s on 16 vCPUs (AMD EPYC).", "rev-vdW-DF2 search for a saddle and its ends in our DFT code, with the learned potential PET-MAD choosing the steps, 2 runs (99 atoms): 335 to 1,843 s each on 16 vCPUs (AMD EPYC, Intel Xeon).", "rev-vdW-DF2 relaxation of a slab in our DFT code (90 atoms): 31 s on 16 vCPUs (AMD EPYC).", "rev-vdW-DF2 single point on a slab in our DFT code, with a search for lower electronic states, 3 runs (90 to 99 atoms): 43 to 650 s each on 16 vCPUs (Intel Xeon).", "r²SCAN+rVV10 single point on a slab in our DFT code, with a search for lower electronic states, 2 runs (90 to 99 atoms): 126 to 135 s each on 16 vCPUs (AMD EPYC).", "optB88-vdW single point on a slab in our DFT code, with a search for lower electronic states, 2 runs (90 to 99 atoms): 32 to 51 s each on 16 vCPUs (AMD EPYC).", "RPBE single point on a slab in our DFT code, with a search for lower electronic states, 2 runs (90 to 99 atoms): 42 to 66 s each on 16 vCPUs (AMD EPYC).", "searches for saddles and their ends with a learned potential, and not DFT (99 atoms): 15 s on one shared H100.", "rev-vdW-DF2 force constants of an adsorbate by finite differences in our DFT code, 2 runs (99 atoms): 575 to 848 s each on 16 vCPUs (Intel Xeon)."]}